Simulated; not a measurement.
{"formula": "CuMo2SbO8", "space_group": "C2/c", "property": "phonon spectrum", "method": {"name": "harmonic phonons by finite displacements in r²SCAN", "program": "The DFT code for the forces and phonopy 4.13 for the interpolation, with our own scripts for the force constants and sums", "known_error": "In our tests of r²SCAN on insulators without moments, the highest optical frequency at Γ, without any longitudinal shift, was typically 1.3% from the measured one (91 crystals) and the entropy at 298 K 1.2% (62), with nine in ten within about 6 and 4%, but one soft polar mode was 30% too low."}, "notes": ["The force constants are from frozen waves at 6 distinct wavevectors, on a superlattice that is at least 9 Å across.", "The LO–TO splitting is from Born charges and ε∞ found by perturbation theory with r²SCAN.", "On a superlattice under 10 Å across the displacements may be off by 5% or more, since it has few of the long waves on which they rest.", "The sums over the modes are given whether or not the crystal survives to each temperature, and leave out anharmonicity and thermal expansion.", "An instability between the calculated wavevectors could be missed, as could a weak one to a uniform strain.", "The Debye temperature is that of a Debye spectrum with the same mean frequency, and can lie far from the usual one, which rests on the sound waves.", "The dispersion's lines are in the reciprocal axes of the conventional cell, and run from Γ up to the wave that doubles the primitive cell. A point with * is interpolated, which is least sure for the lowest branches, and can make a real mode imaginary. At ζ = 0 the longitudinal modes have their shift for that direction. On a superlattice under 10 Å across, a low mode with * can be off by half or more, as one was in our test of HfVGe.", "Wavevectors q are in the reciprocal axes of the conventional cell.", "The values leave out spin–orbit coupling.", "The remaining notes are on the crystal's structure and ground state.", "r²SCAN binds monovalent Cu in oxides too weakly against divalent Cu and the metal, by about 0.1 eV for each Cu atom in our test against measurement. So it makes Cu₂O unstable against CuO and Cu, though the real one is stable.", "r²SCAN puts Cu's and Ag's filled d levels too high, so such a compound's gap is typically 0.8 to 1.5 eV too narrow, and can close."], "structure": {"cell": {"a": 21.811, "b": 4.907, "c": 5.561, "beta": 100.56}, "sites": [["Cu", "4c", 0.25, 0.25, 0], ["Mo", "8f", 0.1379, 0.2425, 0.2758], ["Sb", "4e", 0, 0.6915, 0.25], ["O", "8f", 0.0525, 0.4108, 0.1179], ["O", "8f", 0.1049, 0.0365, 0.4834], ["O", "8f", 0.1613, 0.4583, 0.9512], ["O", "8f", 0.2112, 0.0823, 0.2802]], "relaxed_in": "r²SCAN", "starting_structure": "a measured one from the Crystallography Open Database"}, "values": {"has_imaginary_modes": false, "highest_frequency_cm-1": 881, "optical_frequencies_at_gamma_cm-1": [60, 67, 68, 95, 99, 102, 108, 111, 121, 136, 136, 143, 150, 152, 158, 175, 180, 182, 189, 193, 207, 214, 226, 231, 239, 251, 256, 263, 267, 272, 278, 282, 287, 293, 306, 318, 326, 328, 347, 349, 359, 367, 376, 381, 391, 394, 405, 414, 419, 420, 455, 465, 479, 514, 580, 581, 662, 667, 680, 719, 721, 738, 771, 774, 781, 782, 817, 879, 880], "frequencies_at_zone_boundary_cm-1": {"q = (1, 0, 0)": [30, 38, 44, 46, 66, 80, 91, 93, 103, 108, 120, 121, 123, 128, 142, 144, 164, 165, 168, 179, 188, 192, 195, 211, 217, 217, 231, 242, 253, 262, 262, 262, 274, 281, 282, 282, 302, 305, 314, 333, 344, 354, 358, 361, 362, 377, 389, 389, 394, 407, 413, 416, 425, 454, 465, 476, 582, 582, 638, 664, 665, 680, 719, 735, 738, 772, 773, 781, 805, 816, 879, 880], "q = (1/2, 1/2, 0)": [65, 76, 82, 89, 90, 93, 99, 103, 114, 119, 128, 130, 138, 144, 148, 153, 156, 164, 170, 176, 182, 203, 203, 208, 209, 212, 214, 228, 238, 242, 262, 268, 269, 272, 276, 297, 305, 306, 309, 333, 338, 343, 350, 356, 362, 374, 386, 389, 396, 403, 410, 420, 422, 460, 468, 475, 505, 587, 590, 658, 732, 742, 744, 746, 750, 754, 795, 795, 826, 827, 832, 835], "q = (1/2, 1/2, 1/2)": [69, 70, 83, 88, 99, 99, 106, 107, 116, 118, 119, 125, 133, 134, 144, 163, 164, 172, 184, 192, 194, 202, 209, 209, 214, 214, 218, 221, 249, 253, 267, 272, 280, 281, 294, 296, 305, 310, 328, 338, 341, 353, 358, 362, 363, 365, 369, 373, 406, 409, 416, 418, 426, 429, 483, 483, 528, 530, 636, 639, 683, 688, 692, 695, 770, 770, 779, 780, 848, 850, 850, 853], "q = (0, 0, 1/2)": [73, 73, 80, 80, 92, 92, 94, 94, 116, 116, 134, 134, 141, 141, 145, 145, 167, 167, 174, 174, 191, 191, 205, 205, 218, 218, 226, 226, 240, 240, 257, 257, 267, 267, 284, 284, 312, 312, 331, 331, 358, 358, 361, 361, 374, 374, 375, 375, 405, 405, 411, 411, 434, 434, 489, 489, 536, 536, 643, 643, 717, 717, 725, 725, 751, 751, 790, 790, 834, 834, 846, 846], "q = (1, 0, 1/2)": [74, 74, 76, 76, 84, 84, 111, 111, 114, 114, 122, 122, 144, 144, 151, 151, 167, 167, 175, 175, 191, 191, 208, 208, 210, 210, 229, 229, 244, 244, 258, 258, 267, 267, 280, 280, 304, 304, 334, 334, 357, 357, 365, 365, 374, 374, 378, 378, 405, 405, 410, 410, 427, 427, 488, 488, 538, 538, 644, 644, 720, 720, 725, 725, 751, 751, 789, 789, 830, 830, 851, 851]}, "dispersion_cm-1": {"(ζ, 0, 0)": {"ζ = 0": [0, 0, 0, 67, 68, 68, 99, 102, 102, 107, 111, 121, 136, 136, 143, 150, 152, 160, 175, 180, 182, 189, 199, 207, 214, 226, 231, 240, 251, 256, 263, 267, 274, 278, 282, 287, 300, 306, 318, 326, 343, 349, 359, 362, 367, 376, 390, 391, 394, 405, 415, 419, 420, 455, 465, 479, 580, 581, 638, 662, 667, 680, 721, 732, 738, 772, 774, 781, 803, 817, 879, 880], "ζ = 1/2*": [18, 21, 36, 60, 60, 74, 95, 100, 103, 109, 115, 120, 130, 133, 141, 146, 158, 162, 173, 179, 185, 190, 197, 212, 213, 222, 231, 241, 252, 258, 264, 264, 274, 279, 282, 285, 301, 305, 315, 330, 343, 351, 359, 361, 365, 376, 390, 390, 394, 406, 414, 416, 423, 454, 465, 478, 581, 582, 638, 663, 666, 680, 720, 733, 738, 772, 774, 781, 804, 816, 879, 880], "ζ = 1": [30, 38, 44, 46, 66, 80, 91, 93, 103, 108, 120, 121, 123, 128, 142, 144, 164, 165, 168, 179, 188, 192, 195, 211, 217, 217, 231, 242, 253, 262, 262, 262, 274, 281, 282, 282, 302, 305, 314, 333, 344, 354, 358, 361, 362, 377, 389, 389, 394, 407, 413, 416, 425, 454, 465, 476, 582, 582, 638, 664, 665, 680, 719, 735, 738, 772, 773, 781, 805, 816, 879, 880]}, "(0, ζ, 0)": {"ζ = 0": [0, 0, 0, 60, 67, 68, 95, 99, 102, 108, 111, 121, 136, 137, 143, 150, 152, 158, 180, 182, 182, 189, 193, 207, 214, 231, 239, 242, 251, 263, 267, 272, 273, 282, 282, 287, 293, 306, 319, 326, 328, 347, 353, 367, 368, 376, 381, 391, 394, 405, 414, 419, 420, 455, 465, 484, 514, 580, 604, 662, 680, 719, 721, 738, 738, 771, 774, 782, 801, 817, 880, 880], "ζ = 1/2*": [65, 78, 79, 88, 91, 93, 99, 102, 115, 119, 126, 134, 136, 148, 149, 153, 155, 162, 170, 175, 183, 201, 205, 208, 209, 213, 214, 229, 235, 243, 263, 267, 268, 273, 276, 299, 302, 306, 310, 333, 335, 347, 351, 356, 359, 375, 386, 389, 396, 403, 409, 421, 421, 460, 468, 475, 505, 587, 590, 658, 732, 743, 743, 747, 749, 754, 795, 795, 825, 829, 830, 836], "ζ = 1": [30, 38, 44, 46, 66, 80, 91, 93, 103, 108, 120, 121, 123, 128, 142, 144, 164, 165, 168, 179, 188, 192, 195, 211, 217, 217, 231, 242, 253, 262, 262, 262, 274, 281, 282, 282, 302, 305, 314, 333, 344, 354, 358, 361, 362, 377, 389, 389, 394, 407, 413, 416, 425, 454, 465, 476, 582, 582, 638, 664, 665, 680, 719, 735, 738, 772, 773, 781, 805, 816, 879, 880]}, "(0, 0, ζ)": {"ζ = 0": [0, 0, 0, 63, 67, 68, 96, 99, 102, 107, 112, 121, 136, 139, 143, 150, 152, 158, 175, 182, 189, 191, 196, 207, 214, 226, 231, 241, 251, 256, 263, 267, 272, 278, 282, 287, 293, 306, 318, 326, 336, 349, 359, 367, 373, 376, 391, 394, 402, 405, 419, 420, 445, 455, 465, 479, 516, 580, 581, 662, 667, 680, 721, 738, 771, 774, 781, 782, 801, 817, 879, 880], "ζ = 1/4*": [35, 44, 65, 79, 80, 89, 98, 99, 103, 114, 115, 132, 137, 141, 144, 150, 154, 157, 172, 175, 187, 188, 199, 212, 212, 226, 233, 239, 246, 248, 253, 269, 269, 279, 283, 285, 300, 310, 323, 331, 341, 341, 363, 367, 371, 380, 383, 388, 401, 410, 411, 418, 434, 444, 480, 488, 517, 557, 612, 670, 677, 687, 735, 742, 758, 763, 784, 795, 802, 818, 864, 874], "ζ = 1/2": [73, 73, 80, 80, 92, 92, 94, 94, 116, 116, 134, 134, 141, 141, 145, 145, 167, 167, 174, 174, 191, 191, 205, 205, 218, 218, 226, 226, 240, 240, 257, 257, 267, 267, 284, 284, 312, 312, 331, 331, 358, 358, 361, 361, 374, 374, 375, 375, 405, 405, 411, 411, 434, 434, 489, 489, 536, 536, 643, 643, 717, 717, 725, 725, 751, 751, 790, 790, 834, 834, 846, 846]}}, "density_of_states": {"bin_width_cm-1": 50, "percent_of_modes": [1, 9, 11, 11, 10, 9, 8, 10, 7, 3, 2, 1, 1, 3, 4, 5, 3, 2]}, "mean_frequency_cm-1": 354, "mean_frequency_by_element_cm-1": {"Cu": 128, "Mo": 268, "Sb": 154, "O": 429}, "debye_temperature_of_the_mean_frequency_K": 680, "widest_gap_cm-1": 7, "branch_groups": [{"branches": 56, "range_cm-1": [0, 493], "kinetic_energy_percent": {"O": 60, "Mo": 19, "Cu": 11, "Sb": 10}}, {"branches": 16, "range_cm-1": [500, 881], "kinetic_energy_percent": {"O": 89}}], "zero_point_energy_meV_per_atom": 65.9, "vibrational_free_energy_meV_per_atom": {"50 K": 66, "100 K": 64, "200 K": 54, "298 K": 36, "600 K": -55, "1000 K": -230}, "vibrational_entropy_J_per_K_mol_atoms": {"50 K": 1.5, "100 K": 5.6, "200 K": 13.9, "298 K": 20.9, "600 K": 35.8, "1000 K": 47.9}, "isochoric_heat_capacity_J_per_K_mol_atoms": {"50 K": 3.4, "100 K": 8.7, "200 K": 15.6, "298 K": 19.1, "600 K": 23.0, "1000 K": 24.2}, "isochoric_specific_heat_at_298_K_J_per_g_K": 0.454, "mean_on_site_force_constant_N_per_m": {"Cu": 73, "Mo": 652, "Sb": 249, "O": 219}, "rms_displacement_along_one_axis_at_298_K_Å": {"Cu": 0.104, "Mo": 0.069, "Sb": 0.083, "O": 0.093}, "rms_displacement_along_one_axis_at_0_K_Å": {"Cu": 0.049, "Mo": 0.033, "Sb": 0.035, "O": 0.058}, "rms_displacement_by_axis_at_298_K_Å": {"Cu": {"a": 0.089, "b": 0.108, "c": 0.109}, "Mo": {"a": 0.069, "b": 0.072, "c": 0.067}, "Sb": {"a": 0.078, "b": 0.076, "c": 0.092}, "O": {"a": 0.089, "b": 0.097, "c": 0.092}}}, "ground_state": {"method": "r²SCAN", "program": "dft", "energy_above_hull_meV_per_atom": 4, "magnetic_order": "none"}, "notes_on_the_results": {"notes": ["The optical frequencies at Γ are without the shift of the longitudinal modes, which takes none above the highest.", "The zone's boundary is listed only where a wave doubles the cell. The softest mode there has 40% of its kinetic energy on Mo, 35% on Sb and 25% on O, and moves the atoms mostly along c. Sb moves furthest."]}, "run_times": {"this_property": ["r²SCAN single point, 172 runs: from 21 s (24 atoms, 200 k-points) to 1.7 min (48 atoms, 100 k-points) on 16 vCPUs, summing to 3.3 h.", "r²SCAN DFPT permittivity and Born charges with their ground state (24 atoms, 100 k-points, further k-points of its own for the field's response): 36 s on 16 vCPUs (AMD EPYC).", "phonopy, phonon spectrum and thermal properties from given force constants (24 atoms): 38 s on 4 vCPUs (Intel Xeon).", "phonopy, phonon density of states from given force constants (24 atoms): 13 s on 4 vCPUs (Intel Xeon).", "phonopy, phonon dispersion from given force constants (24 atoms): 2 s on 4 vCPUs (Intel Xeon).", "Together these used 53 vCPU-hours."]}}